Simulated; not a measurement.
{"material": "P2₁/m MoTe₂(001) on P4/nmm CuMnAs(110)", "family": "joints between two conductors", "design": {"substrate": "CuMnAs", "film": "MoTe2 P2_1/m", "fit": 1}, "method": "One abrupt interface between two stoichiometric slabs in vacuum, at 0 K, with the film strained to the substrate. Indices are on the axes of each space group's standard setting. Each crystal was relaxed beforehand in r²SCAN+rVV10 in VASP. The learned potential PET-MAD ranked its faces and endings, and with D3 chose the arrangement, and but for magnetic metals and some other magnets set the film's thinning and inner displacements and each slab's far face, which DFT holds as they are. r²SCAN+rVV10 in our DFT code (PAW, 480 eV, dipole correction) relaxed up to 6 Å on each side of the interface, and the same atoms of each slab alone, for up to three pairs of endings. The values are those of the pair with the highest work of separation less the cost of its two cuts, which is the potential's less what the bare slabs gain in DFT.", "check_against_measurements": {"summary": "The works were compared with published values for 30 pairs. The 6 pairs of solid elements, whose values rest on estimated surface energies, were 0.27 J/m² off (root mean square), but the 24 of a metal on a carbide, nitride or boride, mostly measured as liquid drops and then raised by 28% (the median by which the solid metals' calculated surface energies exceed their liquids' measured surface tensions), were 1.3 J/m² too high on average, and their differences hardly beat predicting none (1.15 against 1.26 J/m²). The work functions of 41 faces, nearly all of elements, were 0.31 eV off, and 0.11 eV too low on average. Works between other compounds, and the distance, are unchecked. About a fifth of the library was added after this comparison: most of its magnets, ordered alloys and semimetals, every crystal of over 24 atoms, and those with Pr, Nd or a noble gas.", "properties": {"work of separation": {"bar": "missed, with an error in a change of 1.18 J/m², against a bar of 0.45 and 1.44 for predicting no change", "least_change_taken_as_resolved": "1.45 J/m²"}, "contact potential": {"bar": "missed, with an error in a change of 0.41 eV, against a bar of 0.30 and 0.82 for predicting no change", "least_change_taken_as_resolved": "0.45 eV"}}}, "warnings": ["r²SCAN often makes a magnetic metal's moments too large, as it may CuMnAs's.", "Nothing tests how far the two crystals would react in time, or whether this interface could be grown. Other faces, endings or oxygen contents can give very different values."], "caution": "Some of these results are doubtful; see the notes after them.", "substrate": {"formula": "CuMnAs", "space_group": "P4/nmm", "lattice_lengths_A": [3.777, 3.777, 6.269], "face": "(110)", "cells_in_the_ending": 1, "outer_planes_before_relaxing": "Cu₂, Mn₂As₂ at 1.3 Å, Cu₂ at 2.7 Å", "on_the_relaxed_bare_face": "each element's outermost atom lies at a depth of 0.0 Å for Cu, 0.9 Å for As and 1.1 Å for Mn", "space_group_note": "The group is that without the spins. The cell was relaxed in a magnetic order of lower symmetry.", "bare_work_function_eV": 4.14}, "film": {"formula": "MoTe2", "space_group": "P2_1/m", "lattice_lengths_A": [6.331, 3.497, 14.167], "face": "(001)", "cells_in_the_ending": 1, "outer_planes_before_relaxing": "Te, Te at 0.6 Å, Mo₂ at 2.1 Å", "on_the_relaxed_bare_face": "each element's outermost atom lies at a depth of 0.0 Å for Te and 1.9 Å for Mo", "note": "The lattice lengths are the unstrained crystal's, and the bare levels the strained film's.", "bare_work_function_eV": 4.81}, "fit": "3 cells of MoTe₂(001) on 2 of CuMnAs(110), with [100] along [001], in 67.0 Å² and 96 atoms; the film is strained by +1.8% and −1.0% in the plane and −0.7% along its normal", "values": {"work_of_separation_J_per_m2": 1.01, "shortest_distance_across_A": 2.55, "contact_potential_eV": 0.67}, "standard_errors": {"contact_potential_eV": 0.06}, "definitions": {"work_of_separation_J_per_m2": "The energy to part the interface into two relaxed slabs, with the film still strained.", "shortest_distance_across_A": "The shortest distance between an atom of the substrate and one of the film.", "contact_potential_eV": "The film's work function less the substrate's, on the bare faces that join.", "standard_errors": "Rough allowances for tied endings, a field in a slab, charge in r²SCAN's bands or a semimetal's gap on the k-mesh. They aren't statistical, and leave out the method's own error."}, "search": ["the learned potential PET-MAD, with D3's dispersion, relaxed 32 placings of 4 pairs of endings, and has a work of separation of 1.62 J/m² for this one", "CuMnAs ends, before relaxing and in one cell of its face, in Cu₂, Mn₂As₂ at 1.3 Å, Cu₂ at 2.7 Å", "MoTe₂ ends, before relaxing and in one cell of its face, in Te, Te at 0.6 Å, Mo₂ at 2.1 Å", "the potential has no spin, and was given Ti in place of Mn", "in the search, magnetic CuMnAs kept its bulk's structure throughout"], "other_endings": ["in the same DFT with MoTe₂ ending in another arrangement of the same planes, which ranks 0.01 J/m² behind: contact potential +0.65 eV and work of separation 1.01 J/m², with a bare work function of 4.80 eV for MoTe₂ and Te–Cu nearest across (its joined cell's furthest atom, of Mo, moved 0.25 Å)", "in the same DFT with CuMnAs ending in Mn₂As₂, Cu₂ at 1.3 Å, Mn₂As₂ at 2.7 Å and MoTe₂ ending in another arrangement of the same planes, which ranks 0.70 J/m² behind: contact potential +0.23 eV and work of separation 0.44 J/m², with a bare work function of 4.57 eV for CuMnAs, a bare work function of 4.80 eV for MoTe₂ and Te–As nearest across (its joined cell's furthest atom, of Te, moved 0.16 Å)", "another pair of endings ties with the first, in this ranking or in the potential's alone, so its values could have come first"], "bonding": "shortest distance across 2.55 Å (Te–Cu, the film's atom first); contacts within 1.17 times their covalent radii and 0.7 Å of both atoms' shortest: Te–Cu 6.0 per nm² at 2.55–2.68 Å, Te–Mn 3.0 per nm² at 3.11–3.13 Å", "magnetism": ["bulk CuMnAs is antiferromagnetic, with 4.0 µB on Mn, which came lowest from 8 collinear starts in VASP's r²SCAN before it was relaxed, by 18 meV for each magnetic atom; longer and non-collinear orders weren't tried, and the real crystal's may differ", "in our DFT code's spheres, which differ from VASP's, its magnetic atoms nearest the interface have 4.0 to 4.1 µB on Mn, against 4.0 µB on Mn at the bare face; inside the slab they have 3.9 µB on Mn", "CuMnAs's cells are counted as magnetic ones, and its slab's moments needn't cancel", "with spins started as in the bulk, the joined cell has −0.1 µB, and its parts 0.0"], "moments_of_the_structures_atoms_bohr_magnetons": [4.1, -4.1, 0.03, -0.03, 0.0, 0.0, 3.89, -3.89, 0.01, -0.01, 0.0, 0.0, 3.92, -3.93, 0.0, -0.0, -0.0, -0.0, 3.92, -3.92, -0.01, 0.0, 0.0, 0.0, 4.03, -4.07, 0.02, -0.01, 0.0, 0.0, 4.1, -4.1, 0.03, -0.03, -0.0, -0.0, 3.89, -3.89, 0.01, -0.01, 0.0, -0.0, 3.92, -3.91, 0.0, -0.01, 0.0, 0.0, 3.9, -3.92, -0.0, 0.0, -0.0, -0.0, 4.02, -4.02, 0.02, -0.0, -0.0, -0.01, 0.0, -0.0, -0.0, 0.0, 0.0, 0.0, -0.0, 0.0, -0.01, 0.06, -0.01, 0.01, -0.0, -0.0, -0.0, -0.0, -0.0, 0.0, 0.0, 0.0, -0.01, -0.01, 0.0, -0.01, -0.0, -0.0, -0.0, 0.0, 0.0, -0.0, 0.0, 0.0, -0.01, -0.03, 0.0, 0.01], "structure": {"cell_A": [[0.0, 6.269, 0.0], [-10.682, 0.0, 0.0], [0.0, 0.0, 38.4]], "symbols": "Mn Mn As As Cu Cu Mn Mn As As Cu Cu Mn Mn As As Cu Cu Mn Mn As As Cu Cu Mn Mn As As Cu Cu Mn Mn As As Cu Cu Mn Mn As As Cu Cu Mn Mn As As Cu Cu Mn Mn As As Cu Cu Mn Mn As As Cu Cu Te Te Mo Mo Te Te Te Te Mo Mo Te Te Te Te Mo Mo Te Te Te Te Mo Mo Te Te Te Te Mo Mo Te Te Te Te Mo Mo Te Te", "substrate_atoms": 60, "positions_from_the_learned_potential_A": [[-0.0, 2.13, 6.87], [-2.67, 4.14, 6.87], [-0.0, 4.61, 6.87], [-2.67, 1.66, 6.87], [-1.34, 0.0, 8.2], [-4.01, 0.0, 8.2], [-2.67, 2.13, 9.54], [-5.34, 4.14, 9.54], [-2.67, 4.61, 9.54], [-5.34, 1.66, 9.54], [-4.01, 0.0, 10.87], [-1.34, 0.0, 10.87], [-5.34, 2.13, 12.21], [-2.67, 4.14, 12.21], [-5.34, 4.61, 12.21], [-2.67, 1.66, 12.21], [-1.34, 0.0, 13.54], [-4.01, 0.0, 13.54], [-2.67, 2.13, 14.88], [-5.34, 4.14, 14.88], [-2.67, 4.61, 14.88], [-5.34, 1.66, 14.88], [-4.01, 0.0, 16.21], [-1.34, 0.0, 16.21], [-5.34, 2.13, 17.55], [-2.67, 4.14, 17.55], [-5.34, 4.61, 17.55], [-2.67, 1.66, 17.55], [-1.34, 0.0, 18.88], [-4.01, 0.0, 18.88], [-5.34, 2.13, 6.87], [-8.01, 4.14, 6.87], [-5.34, 4.61, 6.87], [-8.01, 1.66, 6.87], [-6.68, 0.0, 8.2], [-9.35, 0.0, 8.2], [-8.01, 2.13, 9.54], [0.0, 4.14, 9.54], [-8.01, 4.61, 9.54], [0.0, 1.66, 9.54], [-9.35, 0.0, 10.87], [-6.68, 0.0, 10.87], [0.0, 2.13, 12.21], [-8.01, 4.14, 12.21], [0.0, 4.61, 12.21], [-8.01, 1.66, 12.21], [-6.68, 0.0, 13.54], [-9.35, 0.0, 13.54], [-8.01, 2.13, 14.88], [0.0, 4.14, 14.88], [-8.01, 4.61, 14.88], [0.0, 1.66, 14.88], [-9.35, 0.0, 16.21], [-6.68, 0.0, 16.21], [0.0, 2.13, 17.55], [-8.01, 4.14, 17.55], [0.0, 4.61, 17.55], [-8.01, 1.66, 17.55], [-6.68, 0.0, 18.88], [-9.35, 0.0, 18.88], [-9.75, 0.06, 31.53], [-7.97, 3.16, 30.96], [-7.97, 0.7, 29.59], [-9.75, 4.7, 29.38], [-9.75, 2.23, 28.05], [-7.97, 5.34, 27.44], [-8.0, 1.8, 24.57], [-9.68, 4.84, 24.05], [-9.71, 1.04, 22.63], [-8.01, 3.3, 22.31], [-8.01, 5.71, 21.03], [-9.86, 2.58, 20.39], [-2.63, 0.06, 31.53], [-0.85, 3.16, 30.96], [-0.84, 0.7, 29.59], [-2.63, 4.7, 29.38], [-2.63, 2.23, 28.05], [-0.85, 5.34, 27.44], [-0.78, 1.72, 24.64], [-2.63, 4.79, 23.97], [-2.5, 1.11, 22.69], [-0.66, 3.35, 22.5], [-0.84, 5.79, 21.25], [-2.65, 2.9, 20.7], [-6.19, 0.06, 31.53], [-4.41, 3.16, 30.96], [-4.41, 0.7, 29.59], [-6.19, 4.7, 29.38], [-6.19, 2.23, 28.05], [-4.41, 5.34, 27.44], [-4.47, 1.64, 24.51], [-6.33, 4.85, 24.02], [-6.4, 1.04, 22.59], [-4.63, 3.35, 22.48], [-4.42, 5.86, 21.31], [-6.13, 2.61, 20.38]], "relaxed_positions_A": [[0.0, 2.13, 6.87], [-2.67, 4.14, 6.87], [0.0, 4.61, 6.87], [-2.67, 1.66, 6.87], [-1.34, 0.0, 8.2], [-4.01, 0.0, 8.2], [-2.67, 2.13, 9.54], [-5.34, 4.14, 9.54], [-2.67, 4.61, 9.54], [-5.34, 1.66, 9.54], [-4.01, 0.0, 10.87], [-1.34, 0.0, 10.87], [-5.34, 2.13, 12.21], [-2.67, 4.14, 12.21], [-5.34, 4.61, 12.21], [-2.67, 1.66, 12.21], [-1.34, 0.0, 13.54], [-4.01, 0.0, 13.54], [-2.67, 2.1, 14.91], [-5.34, 4.16, 14.9], [-2.67, 4.59, 14.86], [-5.33, 1.67, 14.86], [-4.01, -0.02, 16.17], [-1.34, -0.02, 16.16], [-5.36, 2.11, 17.55], [-2.67, 4.11, 17.57], [-5.35, 4.63, 17.58], [-2.67, 1.59, 17.59], [-1.32, -0.04, 18.75], [-4.01, -0.04, 18.78], [-5.34, 2.13, 6.87], [-8.01, 4.14, 6.87], [-5.34, 4.61, 6.87], [-8.01, 1.66, 6.87], [-6.68, 0.0, 8.2], [-9.35, 0.0, 8.2], [-8.01, 2.13, 9.54], [0.0, 4.14, 9.54], [-8.01, 4.61, 9.54], [0.0, 1.66, 9.54], [-9.35, 0.0, 10.87], [-6.68, 0.0, 10.87], [0.0, 2.13, 12.21], [-8.01, 4.14, 12.21], [0.0, 4.61, 12.21], [-8.01, 1.66, 12.21], [-6.68, 0.0, 13.54], [-9.35, 0.0, 13.54], [-8.01, 2.11, 14.87], [-0.0, 4.15, 14.9], [-8.01, 4.61, 14.83], [-0.01, 1.66, 14.85], [-9.36, 0.0, 16.15], [-6.66, 0.01, 16.16], [0.02, 2.1, 17.54], [-8.0, 4.15, 17.43], [0.02, 4.61, 17.55], [-8.01, 1.66, 17.49], [-6.72, 0.0, 18.78], [-9.29, -0.02, 18.76], [-9.74, -0.04, 31.71], [-7.96, 3.06, 31.14], [-7.96, 0.6, 29.77], [-9.75, 4.6, 29.57], [-9.75, 2.13, 28.23], [-7.96, 5.24, 27.62], [-8.0, 1.76, 24.63], [-9.7, 4.88, 24.1], [-9.74, 1.08, 22.68], [-8.02, 3.32, 22.41], [-8.02, 5.77, 21.07], [-9.82, 2.65, 20.5], [-2.62, -0.04, 31.71], [-0.84, 3.06, 31.14], [-0.84, 0.6, 29.77], [-2.63, 4.6, 29.57], [-2.63, 2.13, 28.23], [-0.84, 5.24, 27.62], [-0.77, 1.73, 24.7], [-2.64, 4.79, 24.03], [-2.49, 1.13, 22.76], [-0.66, 3.36, 22.55], [-0.88, 5.83, 21.23], [-2.65, 2.87, 20.78], [-6.18, -0.04, 31.71], [-4.4, 3.06, 31.14], [-4.4, 0.6, 29.77], [-6.19, 4.6, 29.57], [-6.19, 2.13, 28.23], [-4.4, 5.24, 27.62], [-4.47, 1.66, 24.57], [-6.29, 4.89, 24.06], [-6.35, 1.09, 22.64], [-4.66, 3.37, 22.53], [-4.39, 5.89, 21.29], [-6.19, 2.67, 20.49]], "largest_force_eV_per_A": 0.035}, "notes_on_the_results": {"warnings": ["MoTe₂ has few states at its Fermi level, which its faces, strain or doping can therefore move, and it's calculated without spin–orbit coupling. On this k-mesh its slab shows a gap of 0.12 eV, within which that level is unsure, and the standard errors allow half of it."]}, "run_times": ["structure search with the learned potential PET-MAD and D3 (96 atoms): 138 s on 16 vCPUs (Intel Xeon).", "r²SCAN+rVV10 relaxation of a slab in our DFT code, 7 runs (36 to 96 atoms): 35 to 1,263 s each on 16 vCPUs (AMD EPYC, Intel Xeon).", "r²SCAN+rVV10 single point of a slab in our DFT code, 3 runs (96 atoms): 403 to 650 s each on 60 vCPUs (AMD EPYC, Intel Xeon).", "r²SCAN+rVV10 single point of a slab in our DFT code, 4 runs (36 to 60 atoms): 56 to 263 s each on 16 vCPUs (Intel Xeon)."]}